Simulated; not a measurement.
{"formula": "Ta2N3", "space_group": "Pnma", "property": "dilute substitutional solute", "of": {"solute": "Si"}, "method": {"name": "r²SCAN supercell, relaxed in a fixed cell and corrected for its strain", "program": "dft", "known_error": "In pure non-magnetic metals, plain r²SCAN missed 22 measured heats of solution by 0.13 eV on average and up to 0.5, 32 changes of volume by 0.6 Å³ and up to 3.8, with transition metals' the worst, and 18 bindings with a vacancy by 0.07 eV and up to 0.2, and all three heats at saturation were 0.3 to 0.7 eV too high; no compound was checked."}, "notes": ["One atom of Si took the place of one of Ta or N in a supercell of 80 atoms that repeats every 10.1 Å, and the atoms were relaxed in the fixed cell. Each of five unlike sites was calculated.", "An element's sites are numbered in the order in which the structure lists them.", "The values leave out spin–orbit coupling."], "values": {"heat_of_solution_from_its_element_eV": null, "heat_of_solution_at_saturation_eV": null, "change_of_volume_Å3_per_solute_atom": null}, "structure": {"cell": {"a": 8.19, "b": 2.981, "c": 8.148}, "sites": [["Ta", "4c", 0.021, 0.25, 0.1869], ["Ta", "4c", 0.1938, 0.25, 0.5051], ["N", "4c", 0.121, 0.25, 0.9515], ["N", "4c", 0.2802, 0.25, 0.1998], ["N", "4c", 0.4535, 0.25, 0.8747]], "relaxed_in": "r²SCAN", "starting_structure": "a calculated one from the Materials Cloud three-dimensional crystals database, as copied in the data set Massive Atomic Diversity"}, "ground_state": {"method": "r²SCAN", "program": "dft", "energy_above_hull_meV_per_atom": 55, "magnetic_order": "none"}, "notes_on_the_results": {"notes": ["With the Si on N2, a check fails. The crystal itself has a lower form, into which the defect lets it relax. With the atom put back, the supercell of 80 atoms relaxes to 3 meV per atom under the crystal, or 0.21 eV in all. There Ta has moved furthest, by 0.06 Å, and to within 0.1 Å the space group is P2_1/c. In a metal, so small a gain may come from the sampling of k-points. So the numbers below are only as calculated, and none counts as a value.", "Its heat of solution on Ta1 is 1.45 eV, counted from Si (space group Fd-3m). By these energies the host lies above a mixture of other phases, and so can't grow in equilibrium. The conditions that those would set stand in for its growth, with a chemical potential, counted from the element at 0 K, of −1.70 eV for Ta. Those conditions are richer in its gas than 1 bar at 1000 K, so that limit isn't kept here. The heat would be 1.88 eV on Ta2, 2.40 eV on N2, 3.10 eV on N1 and 5.31 eV on N3. At saturation the heat on Ta1 is 3.09 eV, with chemical potentials, counted from the elements at 0 K, of −1.63 eV for Si and −1.70 eV for Ta, in equilibrium with solid TaN from the Materials Project, solid Ta₃N₅ from the Materials Project and solid Si₃N₄ from the Materials Project. The higher the heat at saturation, the less dissolves. The host lies 55 meV per atom above its competing phases of other formulas, and is taken as level with them for the chemical potentials, which is a convention: setting them by the host and some of those phases could move a heat by many times that much.", "With the Si on Ta1, relaxing moves the nearest atoms: 7 N by between 0.26 Å inwards and 0.21 Å outwards. The Si ends 0.51 Å off the site, and as nearest neighbours has 6 N at 1.78 to 2.11 Å. By the cell's stress and the host's bulk modulus, each atom of Si would shrink the crystal by 2.2 Å³, or 22% of a mean atom's volume. The solute is set against the supercell relaxed without it, which lies 0.15 eV under the undistorted crystal. This state has no moments, and no run started with one on the solute.", "On Ta2 the Si would change the volume by +0.5 Å³, ends 0.60 Å off the site, and has 3 N at 1.74 to 1.81 Å. On N1 it would change the volume by +9.3 Å³, ends 1.35 Å off the site, and has 3 N at 1.74 to 1.77 Å. On N3 it would change the volume by +11.8 Å³, ends 0.67 Å off the site, and has 2 N at 1.93 Å and 1 Ta at 2.29 Å.", "No site between the atoms was calculated. Each cell was relaxed again after the Si had been pushed 0.3 Å off its place, so that no symmetry could hold it. That lowered the cell's energy by 1.94 eV for the lone Si on N2, and the results above are for that form. That relaxation also gained 0.03 eV for the lone Si on Ta2, but a later run or check failed there, so the results above leave that out. A lower form may still have been missed. Zero-point motion and the entropy of vibrations are left out."]}, "run_times": {"this_property": ["Choice of a supercell: 3 s on 16 vCPUs (AMD EPYC).", "r²SCAN single point (20 atoms, 768 k-points): 20 s on 16 vCPUs (AMD EPYC).", "r²SCAN single point, 2 runs (20 atoms, 768 k-points): 88 to 94 s each on 4 vCPUs (Intel Xeon).", "r²SCAN single point, 21 runs (80 atoms): from 84 s (3×3×3 k-mesh, spin-polarised) to 28 min (192 k-points, spin-polarised) on 16 vCPUs, summing to 2.2 h.", "r²SCAN relaxation in a fixed cell, 20 runs (80 atoms, 3×3×3 k-mesh): from 49 s (8 steps) to 8.6 min (spin-polarised, 9 steps) on 16 vCPUs, summing to 66 min.", "Together these used 53 vCPU-hours.", "Its runs, timed or not, include those on the perfect crystal, but not any shared ones behind its elements' energies and its competing phases."]}}